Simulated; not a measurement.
{"formula": "C2H4N8O6", "space_group": "P-1", "property": "refractive index and optical absorption", "method": {"name": "r²SCAN+rVV10 by independent particles, moved to HSE06's gap, without excitons, local fields, phonons or spin–orbit coupling", "program": "dft", "known_error": "In our tests on three crystals of molecules or rare-gas atoms the refractive index was 6 to 9% too high, partly because their relaxed cells are denser than the measured ones."}, "notes": ["Local fields, which are strong in a molecule or a molecular ion, would lower the index most along its bonds, and can halve the birefringence, though they hardly changed a carbonate's.", "The onsets rest on HSE06's gap, which is too narrow in such crystals, and leave out excitons, which lower a real edge and so take back much of that error, or reverse it. In our two tests, that gap lay 0.3 and 0.4 eV above the measured edge of absorption.", "Coordinates of k are in the reciprocal axes of the conventional cell.", "The remaining notes are on the crystal's structure and ground state.", "In a crystal of molecules, the gap in r²SCAN+rVV10 was typically 35 to 45% narrower than by G₀W₀ in our tests."], "values": {"refractive_index_at_long_wavelengths": 1.73, "electronic_permittivity": 2.99, "refractive_index_at_589_nm": 1.77, "refractive_index_at_589_nm_by_polarisation": {"at 18° from c": 1.67, "at 36° from b": 1.77, "at 38° from a": 1.86}, "birefringence_at_long_wavelengths": 0.169, "birefringence_at_589_nm": 0.184, "abbe_number": 27, "onset_of_direct_absorption_at_1_per_μm_eV": 4.36, "onset_above_band_gap_eV": 0.04, "onset_of_direct_absorption_at_10_per_μm_eV": 4.56, "direct_absorption_at_589_nm_per_μm": 0, "efficiency_of_an_ideal_solar_cell_0.5_μm_thick_by_direct_absorption_percent": 0.0}, "structure": {"cell": {"a": 6.906, "b": 7.288, "c": 8.984, "alpha": 103.6, "beta": 92.27, "gamma": 109.36}, "sites": [["C", "2i", 0.0272, 0.0447, 0.2178], ["C", "2i", 0.1861, 0.2223, 0.3211], ["H", "2i", 0.2363, 0.7371, 0.0878], ["H", "2i", 0.2479, 0.544, 0.9475], ["H", "2i", 0.2558, 0.7655, 0.9109], ["H", "2i", 0.4612, 0.7545, 0.0153], ["O", "2i", 0.0551, 0.8025, 0.4992], ["O", "2i", 0.122, 0.4658, 0.2233], ["O", "2i", 0.208, 0.4779, 0.5442], ["O", "2i", 0.4078, 0.1857, 0.5077], ["O", "2i", 0.4358, 0.4642, 0.2239], ["O", "2i", 0.461, 0.1113, 0.2675], ["N", "2i", 0.032, 0.8581, 0.1917], ["N", "2i", 0.103, 0.3079, 0.4716], ["N", "2i", 0.1487, 0.9524, 0.8467], ["N", "2i", 0.1479, 0.2571, 0.8919], ["N", "2i", 0.2585, 0.4031, 0.2491], ["N", "2i", 0.2553, 0.1442, 0.9152], ["N", "2i", 0.3012, 0.6996, 0.9895], ["N", "2i", 0.3713, 0.1687, 0.3715]], "relaxed_in": "r²SCAN+rVV10", "starting_structure": "a measured one from the Crystallography Open Database"}, "ground_state": {"method": "r²SCAN+rVV10", "program": "dft", "energy_above_hull_meV_per_atom": 665, "magnetic_order": "none"}, "notes_on_the_results": {"notes": ["Every transition is moved up by 1.11 eV, which makes the least direct gap 4.36 eV, as in HSE06. The band gap in HSE06 is 4.31 eV, and without phonons nothing is absorbed between the two.", "The transition across r²SCAN+rVV10's least direct gap, at the zone-boundary point k = (0.5, −0.5, 0), is weak: its Kane energy 2|p|²/m is 0.10 eV, as a mean over polarisations. The first transition at that point whose mean Kane energy is 1 eV or more lies 1.79 eV higher.", "Some polarisation reaches 1 per μm at 4.36 eV, and at 4.53 eV all of them do, a spread of 0.17 eV. The first polarisation lies at 32° from b and the last at 41° from a, 83° apart.", "Up to 11 eV, the mean ε₂, smoothed by 0.1 eV, has peaks of 4.0 at 6.4 eV, 3.6 at 7.0 eV, 2.4 at 7.9 eV and 1.3 at 9.7 eV."]}, "run_times": {"this_property": ["HSE06 single point with band energies (40 atoms, 18 k-points, bands at 7 k-points): 28 s on 16 vCPUs (AMD EPYC).", "r²SCAN+rVV10 single point with independent-particle optics (40 atoms, 48 k-points, 187 bands, k·p interpolation between the k-points): 29 s on 16 vCPUs (AMD EPYC).", "r²SCAN+rVV10 single point with independent-particle optics (40 atoms, 48 k-points, 1 k-point for the optics, 57 empty bands): 17 s on 16 vCPUs (AMD EPYC).", "Together these used 20 vCPU-minutes."]}}